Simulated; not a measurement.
{"formula": "La2ScAg3Sn4", "space_group": "P-4m2", "property": "electric field gradients and quadrupole couplings", "method": {"name": "r²SCAN", "program": "dft", "known_error": "In our tests on 74 crystals, 83 quadrupole couplings of various elements lay typically 10% from the measured ones, and within 25% four times in five, though small ones can be far off."}, "notes": ["The gradients are for atoms at rest. Vzz is the tensor's principal value of largest size. A coupling is the size of eQVzz/h, for the isotope's tabulated quadrupole moment Q (Stone, IAEA, INDC(NDS)-0833, 2021). A site's number counts its element's sites in the structure's order.", "Spin–orbit coupling is left out, which can move the gradients at and beside Sn. In our tests it moved some heavy elements' by next to nothing, and Bi's in Bi₂Se₃ by over half."], "caution": "Some of these results are doubtful; see the notes after them.", "values": {"sites": {"La": {"Vzz_1e21_V_per_m2": 4.38, "asymmetry": 0.82, "isotope": "139La", "quadrupole_coupling_size_MHz": 21.8, "highest_NQR_line_MHz": 4.33}, "Sc": {"Vzz_1e21_V_per_m2": -1.23, "asymmetry": 0.0, "Vzz_axis": "along c", "isotope": "45Sc", "quadrupole_coupling_size_MHz": 6.56, "highest_NQR_line_MHz": 1.41}, "Ag1": {"Vzz_1e21_V_per_m2": 1.29, "asymmetry": 0.0}, "Ag2": {"Vzz_1e21_V_per_m2": -1.56, "asymmetry": 0.29}, "Sn1": {"Vzz_1e21_V_per_m2": -17.8, "asymmetry": 0.0}, "Sn2": {"Vzz_1e21_V_per_m2": -18.1, "asymmetry": 0.0}, "Sn3": {"Vzz_1e21_V_per_m2": -12.6, "asymmetry": 0.56}}}, "structure": {"cell": {"a": 4.607, "c": 11.993}, "sites": [["La", "2g", 0, 0.5, 0.2625], ["Sc", "1a", 0, 0, 0], ["Ag", "1b", 0.5, 0.5, 0], ["Ag", "2g", 0, 0.5, 0.6343], ["Sn", "1c", 0.5, 0.5, 0.5], ["Sn", "1d", 0, 0, 0.5], ["Sn", "2g", 0, 0.5, 0.8565]], "relaxed_in": "r²SCAN", "starting_structure": "a calculated one from the Alexandria database"}, "ground_state": {"method": "r²SCAN", "program": "dft", "energy_above_hull_meV_per_atom": 76, "magnetic_order": "none"}, "notes_on_the_results": {"notes": ["At La, Ag1, Ag2, Sn1, Sn2 and Sn3, a coarser mesh of k-points may change the gradient by up to a quarter, or by 0.04 × 10²¹ V/m² where it is small.", "Where the asymmetry is near 1, Vzz's sign and axis say little."]}, "run_times": {"this_property": ["r²SCAN single point with electric field gradients, 2 runs (10 atoms): 14 s (726 k-points) and 35 s (1,568 k-points) on 16 vCPUs (AMD EPYC)."]}}